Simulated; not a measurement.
{"formula": "Mg2Ni3Ga4", "space_group": "Fmmm", "property": "magnetic ground state among collinear orders", "method": {"name": "r²SCAN", "program": "dft", "known_error": "On metals of V to Ni other than oxides and halides in our tests, it told rightly whether a magnet has a net moment or is an antiferromagnet in 82 of 96, made strong magnets' net moments 14% too large on average, and gave moments to 13 of 22 that have no magnetic order. Its competing phases and elements may have used any of our builds. Put on one zero, their energies agreed within 0.13 meV per atom in nine of ten, but about one magnetic run in fifty ended in another state."}, "notes": ["The moments are spins alone, and a site's is that within a sphere whose radius is about 0.4 of its atom's shortest bond.", "A label such as Ni1 counts that element's sites, in the structure's order."], "caution": "Some of these results are doubtful; see the notes after them.", "structure": {"cell": {"a": 5.132, "b": 8.508, "c": 12.097}, "sites": [["Mg", "8i", 0, 0, 0.3846], ["Ni", "4a", 0, 0, 0], ["Ni", "8e", 0.25, 0.25, 0], ["Ga", "16m", 0, 0.1671, 0.1609]], "relaxed_in": "r²SCAN", "starting_structure": "a calculated one from the Alexandria database"}, "values": {"magnetic_order": "ferromagnetic", "kind_of_order_is_decided_in_this_method": false, "net_moment_μB_per_formula_unit": 0.19, "magnetisation_T": 0.017, "site_moments_μB": {"Ni1": 0.08, "Ni2": 0.06}, "spin_polarisation_at_fermi_level_percent": -6, "list_of_orders": [{"order": "parallel spins", "energy_meV_per_magnetic_atom": 0}, {"order": "no moments", "energy_meV_per_magnetic_atom": 2.7}]}, "ground_state": {"method": "r²SCAN", "program": "dft", "energy_above_hull_meV_per_atom": 84}, "notes_on_the_results": {"notes": ["By their coarse meshes of k-points, the list's energies can be several meV off.", "The polarisation is averaged over about 0.1 eV, and is negative since it favours the minority spin.", "The magnetic order is undecided, since the lowest states are too close to rank with confidence. The values are for one of them. DFT often gives a metal weak moments that the real one lacks, so this one's may not be real.", "No state is clearly lower than this one, of those found from eight collinear starts. The list's distances and energies, per Ni, are from rougher runs with fewer k-points, on the structure relaxed from parallel spins. With the full k-points, and relaxed only where that promised a gain, the best other state lies 0.4 meV per Ni higher. One rougher run, whose opposed spins are slight within the atomic spheres, ended 0.6 meV per Ni above parallel spins, and isn't counted among the other states."]}}